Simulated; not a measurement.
{"formula": "La3Pt7Cu2", "space_group": "R-3m", "property": "orbital make-up of the electronic states", "method": {"name": "r²SCAN, with Löwdin's projections of the states", "program": "our DFT code", "known_error": "In our tests on 61 crystals, our DFT code and VASP agreed within 0.05 eV on a centre and 1 point on a share nine times in ten, but another choice of orbitals often changes a share by 10 to 60% of itself, and typically moves a centre by 0.1 eV, or by 0.3 for an early metal's d and 0.7 for a metal's p."}, "notes": ["Our DFT code projects the states on free atoms' orbitals, made orthogonal by Löwdin's method, and our own script averages over energy, so counts and shares are approximate.", "A shell's centre is the mean energy of the middle 80% of its filled states, over all its element's atoms, and its marks are the means around their 10% and 90% points. Its count includes its share of the bonds, so a formally empty shell has one too.", "Energies are from the Fermi level, and states are counted down to −12 eV, or −17 for La 5d. A shell may have gaps between its marks, so its centre is a mean and needn't be a level. Weight in a distant band can pull a mark far out, and the centre too.", "Densities of states are of both spins, and are converged to about 5%, except beside narrow peaks and in dips. Those at the Fermi level are averaged over about 0.1 eV, so beside a steep edge they take in its tail.", "The rest of the states lies in shells that aren't named, such as most elements' outer s, or in no orbital, as between the atoms. Most metals' empty p shells aren't projected on, so their neighbours' counts and shares take in part of that weight.", "The d shell of La is wide enough to take in part of the neighbours' states, so its weight in the filled states and at the Fermi level can be too high.", "The f shell of La is empty in the free atom, so its count is mixed in from other states, and its weight in the filled states and at the Fermi level depends much on the projection.", "These states are calculated without spin–orbit coupling, which would split Pt 5d."], "structure": {"cell": {"a": 5.483, "c": 25.825}, "sites": [["La", "3a", 0, 0, 0], ["La", "6c", 0, 0, 0.1394], ["Pt", "3b", 0, 0, 0.5], ["Pt", "18h", 0.1656, 0.8344, 0.2538], ["Cu", "6c", 0, 0, 0.3333]], "relaxed_in": "r²SCAN", "starting_structure": "a calculated one from the Alexandria database"}, "values": {"filled_shells": {"La 5d": {"electrons_per_atom": 2.1, "centre_eV": -3.31, "lower_mark_eV": -6.0, "upper_mark_eV": -0.4}, "La 4f": {"electrons_per_atom": 0.2, "centre_eV": -2.51, "lower_mark_eV": -4.9, "upper_mark_eV": -0.4}, "Pt 5d": {"electrons_per_atom": 9.0, "centre_eV": -3.46, "lower_mark_eV": -5.4, "upper_mark_eV": -1.4}, "Cu 3d": {"electrons_per_atom": 9.7, "centre_eV": -2.82, "lower_mark_eV": -4.4, "upper_mark_eV": -1.6}}, "states_at_the_fermi_level_per_eV_per_atom": 0.54, "mean_states_per_eV_per_atom_in_ranges_from_the_fermi_level": {"−1.5 to 0 eV": 0.62, "−0.3 to 0 eV": 0.59, "0 to 0.3 eV": 0.38, "0 to 1.5 eV": 0.59}, "shares_at_the_fermi_level_percent": {"Pt 5d": 31, "La 5d": 27, "Cu 3d": 4, "La 4f": 4, "the rest": 35}, "states_at_the_fermi_level_per_eV_per_atom_of_its_element": {"La 5d": 0.58, "La 4f": 0.077, "Pt 5d": 0.28, "Cu 3d": 0.12}}, "ground_state": {"method": "r²SCAN", "program": "our DFT code", "energy_above_hull_meV_per_atom": 13, "magnetic_order": "none"}, "notes_on_the_results": {"notes": ["Within 1.5 eV of the Fermi level the density of states, per eV and atom and averaged over about 0.1 eV, is highest (1.15) at the lower end of that range. Within 1.5 eV of the Fermi level it is lowest (0.27) at +0.25 eV."]}, "run_times": {"this_property": ["Our DFT code, r²SCAN single point with density of states (12 atoms, 8×8×8 k-mesh, 14×14×14 k-mesh for the density of states): 58 s on 16 vCPUs (AMD EPYC)."]}}